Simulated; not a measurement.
{"series": "A molecule breaks one of a surface atom's bonds (the proton's relay: H₂O; the surface: 4H-SiC(0001), with one H on each top Si atom; the site: 1; the bond: to H; the atom's end groups: H; the atom's bonds to the solid: 3)", "what_changes": "the etchant", "about": "These values are gathered from the members' own records, and the series may have further members that aren't given here. A pair of members is compared in the methods that have both. The methods disagree on it if two put it in opposite orders, each by more than any stated margin, and it's otherwise too close to tell if one is within that margin. Signs are counted likewise. A percentage is null where the mean size is within the margin. Agreement between methods doesn't show that they're right.", "quantities": [{"quantity": "the barrier from the lowest earlier minimum on the surface to the saddle, in eV", "methods_and_checks": ["Plane-wave PAW DFT on slabs in VASP 6.6.1, with no zero-point terms. A learned potential proposed the structures, r²SCAN+rVV10 converged them, and any other method is a single point on those. Where 17 saddles from the same search were set against experiments, mostly for small molecules on silicon and metals, r²SCAN+rVV10's energy from the gas was off by 0.38 eV on average (70% of their mean size), and too low in 16. Against seven measured activation energies of eliminations from silanes, halodisilanes and germanes in the gas, r²SCAN+rVV10 with zero-point terms was off by 0.18 eV on average (8%), and missed our mark on the changes between like reactions (0.28 eV off, or about 100% of their mean size). On those molecules ωB97M-V (7%) and CCSD(T) (5%) met our marks. The highest step of one atom's removal didn't predict the measured activation energies of eight whole etches of Si and SiO₂, and missed our mark. Three of those, all by halogens or their atoms, had a stage for which no path to a stable product was found, and the other five were off by 0.8 eV on average (about 80%). These checks, and any counts of repeated searches, are from calculations in our DFT code, another code. The quickest 26 of 28 steps that were searched afresh in both codes had the same sort of outcome, though in one a search found only a part of the path. Their r²SCAN+rVV10 barriers and other energies differed by a mean 0.018 eV (under 2%), and by at most 0.05 eV but for two reaction energies (0.13 and 0.28 eV), whose searches probably found different products. The other 2 weren't compared. RPBE has no dispersion term, so can put a state that dispersion binds, as it does a large adsorbed molecule, far too high. The methods' agreement is therefore also counted without it. A value “on a cluster” is a hybrid's on the slab, corrected to the named method on a cluster that is cut from it, and so isn't independent of that hybrid's."], "members": [{"member": "HF", "note": "Its own record lists a doubt.", "r²SCAN+rVV10": 1.36, "CCSD(T) on a cluster": 1.67, "HSE06-D3(BJ)": 1.51, "rev-vdW-DF2": 1.38, "RPBE": 1.88, "ωB97M-V on a cluster": 1.55}, {"member": "H₂O", "note": "Its own record lists a doubt.", "r²SCAN+rVV10": 1.24, "CCSD(T) on a cluster": 1.58, "HSE06-D3(BJ)": 1.34, "rev-vdW-DF2": 1.28, "RPBE": 1.85, "ωB97M-V on a cluster": 1.48}], "agreement": {"margin": 0.03, "all methods but CCSD(T) on a cluster and RPBE and ωB97M-V on a cluster": {"on_each_member's_sign": {"agree": 2, "disagree": 0}, "on_each_pair's_order": {"agree": 1, "disagree": 0}}, "all methods": {"on_each_member's_sign": {"agree": 2, "disagree": 0}, "on_each_pair's_order": {"agree": 0, "disagree": 0, "too_close_to_tell": 1}}, "HSE06-D3(BJ) against r²SCAN+rVV10": {"on_each_member's_sign": {"agree": 2, "disagree": 0}, "on_each_pair's_order": {"agree": 1, "disagree": 0}, "mean_difference": 0.125, "mean_absolute_difference_as_percent_of_the_mean_size": 9.6, "mean_absolute_difference_in_changes_between_members_as_percent_of_their_mean_size": 41.7}, "rev-vdW-DF2 against r²SCAN+rVV10": {"on_each_member's_sign": {"agree": 2, "disagree": 0}, "on_each_pair's_order": {"agree": 1, "disagree": 0}, "mean_difference": 0.03, "mean_absolute_difference_as_percent_of_the_mean_size": 2.3, "mean_absolute_difference_in_changes_between_members_as_percent_of_their_mean_size": 16.7}, "CCSD(T) on a cluster against r²SCAN+rVV10": {"on_each_member's_sign": {"agree": 2, "disagree": 0}, "on_each_pair's_order": {"agree": 1, "disagree": 0}, "mean_difference": 0.325, "mean_absolute_difference_as_percent_of_the_mean_size": 25.0, "mean_absolute_difference_in_changes_between_members_as_percent_of_their_mean_size": 25.0}, "RPBE against r²SCAN+rVV10": {"on_each_member's_sign": {"agree": 2, "disagree": 0}, "on_each_pair's_order": {"agree": 0, "disagree": 0, "too_close_to_tell": 1}, "mean_difference": 0.565, "mean_absolute_difference_as_percent_of_the_mean_size": 43.5, "mean_absolute_difference_in_changes_between_members_as_percent_of_their_mean_size": 75.0}, "ωB97M-V on a cluster against r²SCAN+rVV10": {"on_each_member's_sign": {"agree": 2, "disagree": 0}, "on_each_pair's_order": {"agree": 1, "disagree": 0}, "mean_difference": 0.215, "mean_absolute_difference_as_percent_of_the_mean_size": 16.5, "mean_absolute_difference_in_changes_between_members_as_percent_of_their_mean_size": 41.7}}}, {"quantity": "the largest rise on the whole way from the reactants to the products, any desorption included, in eV", "methods_and_checks": ["Plane-wave PAW DFT on slabs in VASP 6.6.1, with no zero-point terms. A learned potential proposed the structures, r²SCAN+rVV10 converged them, and any other method is a single point on those. Where 17 saddles from the same search were set against experiments, mostly for small molecules on silicon and metals, r²SCAN+rVV10's energy from the gas was off by 0.38 eV on average (70% of their mean size), and too low in 16. Against seven measured activation energies of eliminations from silanes, halodisilanes and germanes in the gas, r²SCAN+rVV10 with zero-point terms was off by 0.18 eV on average (8%), and missed our mark on the changes between like reactions (0.28 eV off, or about 100% of their mean size). On those molecules ωB97M-V (7%) and CCSD(T) (5%) met our marks. The highest step of one atom's removal didn't predict the measured activation energies of eight whole etches of Si and SiO₂, and missed our mark. Three of those, all by halogens or their atoms, had a stage for which no path to a stable product was found, and the other five were off by 0.8 eV on average (about 80%). These checks, and any counts of repeated searches, are from calculations in our DFT code, another code. The quickest 26 of 28 steps that were searched afresh in both codes had the same sort of outcome, though in one a search found only a part of the path. Their r²SCAN+rVV10 barriers and other energies differed by a mean 0.018 eV (under 2%), and by at most 0.05 eV but for two reaction energies (0.13 and 0.28 eV), whose searches probably found different products. The other 2 weren't compared. RPBE has no dispersion term, so can put a state that dispersion binds, as it does a large adsorbed molecule, far too high. The methods' agreement is therefore also counted without it. A value “on a cluster” is a hybrid's on the slab, corrected to the named method on a cluster that is cut from it, and so isn't independent of that hybrid's."], "members": [{"member": "HF", "note": "Its own record lists a doubt.", "r²SCAN+rVV10": 1.36, "CCSD(T) on a cluster": 1.67, "HSE06-D3(BJ)": 1.51, "rev-vdW-DF2": 1.38, "RPBE": 1.88, "ωB97M-V on a cluster": 1.55}, {"member": "H₂O", "note": "Its own record lists a doubt.", "r²SCAN+rVV10": 1.24, "CCSD(T) on a cluster": 1.58, "HSE06-D3(BJ)": 1.34, "rev-vdW-DF2": 1.28, "RPBE": 1.85, "ωB97M-V on a cluster": 1.48}], "agreement": {"margin": 0.03, "all methods but CCSD(T) on a cluster and RPBE and ωB97M-V on a cluster": {"on_each_member's_sign": {"agree": 2, "disagree": 0}, "on_each_pair's_order": {"agree": 1, "disagree": 0}}, "all methods": {"on_each_member's_sign": {"agree": 2, "disagree": 0}, "on_each_pair's_order": {"agree": 0, "disagree": 0, "too_close_to_tell": 1}}, "HSE06-D3(BJ) against r²SCAN+rVV10": {"on_each_member's_sign": {"agree": 2, "disagree": 0}, "on_each_pair's_order": {"agree": 1, "disagree": 0}, "mean_difference": 0.125, "mean_absolute_difference_as_percent_of_the_mean_size": 9.6, "mean_absolute_difference_in_changes_between_members_as_percent_of_their_mean_size": 41.7}, "rev-vdW-DF2 against r²SCAN+rVV10": {"on_each_member's_sign": {"agree": 2, "disagree": 0}, "on_each_pair's_order": {"agree": 1, "disagree": 0}, "mean_difference": 0.03, "mean_absolute_difference_as_percent_of_the_mean_size": 2.3, "mean_absolute_difference_in_changes_between_members_as_percent_of_their_mean_size": 16.7}, "CCSD(T) on a cluster against r²SCAN+rVV10": {"on_each_member's_sign": {"agree": 2, "disagree": 0}, "on_each_pair's_order": {"agree": 1, "disagree": 0}, "mean_difference": 0.325, "mean_absolute_difference_as_percent_of_the_mean_size": 25.0, "mean_absolute_difference_in_changes_between_members_as_percent_of_their_mean_size": 25.0}, "RPBE against r²SCAN+rVV10": {"on_each_member's_sign": {"agree": 2, "disagree": 0}, "on_each_pair's_order": {"agree": 0, "disagree": 0, "too_close_to_tell": 1}, "mean_difference": 0.565, "mean_absolute_difference_as_percent_of_the_mean_size": 43.5, "mean_absolute_difference_in_changes_between_members_as_percent_of_their_mean_size": 75.0}, "ωB97M-V on a cluster against r²SCAN+rVV10": {"on_each_member's_sign": {"agree": 2, "disagree": 0}, "on_each_pair's_order": {"agree": 1, "disagree": 0}, "mean_difference": 0.215, "mean_absolute_difference_as_percent_of_the_mean_size": 16.5, "mean_absolute_difference_in_changes_between_members_as_percent_of_their_mean_size": 41.7}}}, {"quantity": "the saddle's energy from the gas, in eV", "methods_and_checks": ["Plane-wave PAW DFT on slabs in VASP 6.6.1, with no zero-point terms. A learned potential proposed the structures, r²SCAN+rVV10 converged them, and any other method is a single point on those. Where 17 saddles from the same search were set against experiments, mostly for small molecules on silicon and metals, r²SCAN+rVV10's energy from the gas was off by 0.38 eV on average (70% of their mean size), and too low in 16. Against seven measured activation energies of eliminations from silanes, halodisilanes and germanes in the gas, r²SCAN+rVV10 with zero-point terms was off by 0.18 eV on average (8%), and missed our mark on the changes between like reactions (0.28 eV off, or about 100% of their mean size). On those molecules ωB97M-V (7%) and CCSD(T) (5%) met our marks. The highest step of one atom's removal didn't predict the measured activation energies of eight whole etches of Si and SiO₂, and missed our mark. Three of those, all by halogens or their atoms, had a stage for which no path to a stable product was found, and the other five were off by 0.8 eV on average (about 80%). These checks, and any counts of repeated searches, are from calculations in our DFT code, another code. The quickest 26 of 28 steps that were searched afresh in both codes had the same sort of outcome, though in one a search found only a part of the path. Their r²SCAN+rVV10 barriers and other energies differed by a mean 0.018 eV (under 2%), and by at most 0.05 eV but for two reaction energies (0.13 and 0.28 eV), whose searches probably found different products. The other 2 weren't compared. RPBE has no dispersion term, so can put a state that dispersion binds, as it does a large adsorbed molecule, far too high. The methods' agreement is therefore also counted without it. A value “on a cluster” is a hybrid's on the slab, corrected to the named method on a cluster that is cut from it, and so isn't independent of that hybrid's."], "members": [{"member": "HF", "note": "Its own record lists a doubt.", "r²SCAN+rVV10": 0.71, "CCSD(T) on a cluster": 1.1, "HSE06-D3(BJ)": 0.87, "rev-vdW-DF2": 0.77, "RPBE": 1.59, "ωB97M-V on a cluster": 0.95}, {"member": "H₂O", "note": "Its own record lists a doubt.", "r²SCAN+rVV10": 0.77, "CCSD(T) on a cluster": 1.14, "HSE06-D3(BJ)": 0.86, "rev-vdW-DF2": 0.84, "RPBE": 1.75, "ωB97M-V on a cluster": 1.03}], "agreement": {"margin": 0.03, "all methods but CCSD(T) on a cluster and RPBE and ωB97M-V on a cluster": {"on_each_member's_sign": {"agree": 2, "disagree": 0}, "on_each_pair's_order": {"agree": 0, "disagree": 0, "too_close_to_tell": 1}}, "all methods": {"on_each_member's_sign": {"agree": 2, "disagree": 0}, "on_each_pair's_order": {"agree": 0, "disagree": 0, "too_close_to_tell": 1}}, "HSE06-D3(BJ) against r²SCAN+rVV10": {"on_each_member's_sign": {"agree": 2, "disagree": 0}, "on_each_pair's_order": {"agree": 0, "disagree": 0, "too_close_to_tell": 1}, "mean_difference": 0.125, "mean_absolute_difference_as_percent_of_the_mean_size": 16.9, "mean_absolute_difference_in_changes_between_members_as_percent_of_their_mean_size": 116.7}, "rev-vdW-DF2 against r²SCAN+rVV10": {"on_each_member's_sign": {"agree": 2, "disagree": 0}, "on_each_pair's_order": {"agree": 1, "disagree": 0}, "mean_difference": 0.065, "mean_absolute_difference_as_percent_of_the_mean_size": 8.8, "mean_absolute_difference_in_changes_between_members_as_percent_of_their_mean_size": 16.7}, "CCSD(T) on a cluster against r²SCAN+rVV10": {"on_each_member's_sign": {"agree": 2, "disagree": 0}, "on_each_pair's_order": {"agree": 1, "disagree": 0}, "mean_difference": 0.38, "mean_absolute_difference_as_percent_of_the_mean_size": 51.4, "mean_absolute_difference_in_changes_between_members_as_percent_of_their_mean_size": 33.3}, "RPBE against r²SCAN+rVV10": {"on_each_member's_sign": {"agree": 2, "disagree": 0}, "on_each_pair's_order": {"agree": 1, "disagree": 0}, "mean_difference": 0.93, "mean_absolute_difference_as_percent_of_the_mean_size": 125.7, "mean_absolute_difference_in_changes_between_members_as_percent_of_their_mean_size": 166.7}, "ωB97M-V on a cluster against r²SCAN+rVV10": {"on_each_member's_sign": {"agree": 2, "disagree": 0}, "on_each_pair's_order": {"agree": 1, "disagree": 0}, "mean_difference": 0.25, "mean_absolute_difference_as_percent_of_the_mean_size": 33.8, "mean_absolute_difference_in_changes_between_members_as_percent_of_their_mean_size": 33.3}}}, {"quantity": "the adsorption energy, in eV", "methods_and_checks": ["Plane-wave PAW DFT on slabs in VASP 6.6.1, with no zero-point terms. A learned potential proposed the structures, r²SCAN+rVV10 converged them, and any other method is a single point on those. Where 17 saddles from the same search were set against experiments, mostly for small molecules on silicon and metals, r²SCAN+rVV10's energy from the gas was off by 0.38 eV on average (70% of their mean size), and too low in 16. Against seven measured activation energies of eliminations from silanes, halodisilanes and germanes in the gas, r²SCAN+rVV10 with zero-point terms was off by 0.18 eV on average (8%), and missed our mark on the changes between like reactions (0.28 eV off, or about 100% of their mean size). On those molecules ωB97M-V (7%) and CCSD(T) (5%) met our marks. The highest step of one atom's removal didn't predict the measured activation energies of eight whole etches of Si and SiO₂, and missed our mark. Three of those, all by halogens or their atoms, had a stage for which no path to a stable product was found, and the other five were off by 0.8 eV on average (about 80%). These checks, and any counts of repeated searches, are from calculations in our DFT code, another code. The quickest 26 of 28 steps that were searched afresh in both codes had the same sort of outcome, though in one a search found only a part of the path. Their r²SCAN+rVV10 barriers and other energies differed by a mean 0.018 eV (under 2%), and by at most 0.05 eV but for two reaction energies (0.13 and 0.28 eV), whose searches probably found different products. The other 2 weren't compared. RPBE has no dispersion term, so can put a state that dispersion binds, as it does a large adsorbed molecule, far too high. The methods' agreement is therefore also counted without it. A value “on a cluster” is a hybrid's on the slab, corrected to the named method on a cluster that is cut from it, and so isn't independent of that hybrid's."], "members": [{"member": "HF", "note": "Its own record lists a doubt.", "r²SCAN+rVV10": -0.66, "CCSD(T) on a cluster": -0.57, "HSE06-D3(BJ)": -0.64, "rev-vdW-DF2": -0.61, "RPBE": -0.28, "ωB97M-V on a cluster": -0.61}, {"member": "H₂O", "note": "Its own record lists a doubt.", "r²SCAN+rVV10": -0.47, "CCSD(T) on a cluster": -0.43, "HSE06-D3(BJ)": -0.47, "rev-vdW-DF2": -0.44, "RPBE": -0.1, "ωB97M-V on a cluster": -0.45}], "agreement": {"margin": 0.03, "all methods but CCSD(T) on a cluster and RPBE and ωB97M-V on a cluster": {"on_each_member's_sign": {"agree": 2, "disagree": 0}, "on_each_pair's_order": {"agree": 1, "disagree": 0}}, "all methods": {"on_each_member's_sign": {"agree": 2, "disagree": 0}, "on_each_pair's_order": {"agree": 1, "disagree": 0}}, "HSE06-D3(BJ) against r²SCAN+rVV10": {"on_each_member's_sign": {"agree": 2, "disagree": 0}, "on_each_pair's_order": {"agree": 1, "disagree": 0}, "mean_difference": 0.01, "mean_absolute_difference_as_percent_of_the_mean_size": 1.8, "mean_absolute_difference_in_changes_between_members_as_percent_of_their_mean_size": 10.5}, "rev-vdW-DF2 against r²SCAN+rVV10": {"on_each_member's_sign": {"agree": 2, "disagree": 0}, "on_each_pair's_order": {"agree": 1, "disagree": 0}, "mean_difference": 0.04, "mean_absolute_difference_as_percent_of_the_mean_size": 7.1, "mean_absolute_difference_in_changes_between_members_as_percent_of_their_mean_size": 10.5}, "CCSD(T) on a cluster against r²SCAN+rVV10": {"on_each_member's_sign": {"agree": 2, "disagree": 0}, "on_each_pair's_order": {"agree": 1, "disagree": 0}, "mean_difference": 0.065, "mean_absolute_difference_as_percent_of_the_mean_size": 11.5, "mean_absolute_difference_in_changes_between_members_as_percent_of_their_mean_size": 26.3}, "RPBE against r²SCAN+rVV10": {"on_each_member's_sign": {"agree": 2, "disagree": 0}, "on_each_pair's_order": {"agree": 1, "disagree": 0}, "mean_difference": 0.375, "mean_absolute_difference_as_percent_of_the_mean_size": 66.4, "mean_absolute_difference_in_changes_between_members_as_percent_of_their_mean_size": 5.3}, "ωB97M-V on a cluster against r²SCAN+rVV10": {"on_each_member's_sign": {"agree": 2, "disagree": 0}, "on_each_pair's_order": {"agree": 1, "disagree": 0}, "mean_difference": 0.035, "mean_absolute_difference_as_percent_of_the_mean_size": 6.2, "mean_absolute_difference_in_changes_between_members_as_percent_of_their_mean_size": 15.8}}}, {"quantity": "the reaction energy, in eV", "methods_and_checks": ["Plane-wave PAW DFT on slabs in VASP 6.6.1, with no zero-point terms. A learned potential proposed the structures, r²SCAN+rVV10 converged them, and any other method is a single point on those. Where 17 saddles from the same search were set against experiments, mostly for small molecules on silicon and metals, r²SCAN+rVV10's energy from the gas was off by 0.38 eV on average (70% of their mean size), and too low in 16. Against seven measured activation energies of eliminations from silanes, halodisilanes and germanes in the gas, r²SCAN+rVV10 with zero-point terms was off by 0.18 eV on average (8%), and missed our mark on the changes between like reactions (0.28 eV off, or about 100% of their mean size). On those molecules ωB97M-V (7%) and CCSD(T) (5%) met our marks. The highest step of one atom's removal didn't predict the measured activation energies of eight whole etches of Si and SiO₂, and missed our mark. Three of those, all by halogens or their atoms, had a stage for which no path to a stable product was found, and the other five were off by 0.8 eV on average (about 80%). These checks, and any counts of repeated searches, are from calculations in our DFT code, another code. The quickest 26 of 28 steps that were searched afresh in both codes had the same sort of outcome, though in one a search found only a part of the path. Their r²SCAN+rVV10 barriers and other energies differed by a mean 0.018 eV (under 2%), and by at most 0.05 eV but for two reaction energies (0.13 and 0.28 eV), whose searches probably found different products. The other 2 weren't compared. RPBE has no dispersion term, so can put a state that dispersion binds, as it does a large adsorbed molecule, far too high. The methods' agreement is therefore also counted without it. A value “on a cluster” is a hybrid's on the slab, corrected to the named method on a cluster that is cut from it, and so isn't independent of that hybrid's."], "members": [{"member": "HF", "note": "Its own record lists a doubt.", "r²SCAN+rVV10": -1.39, "CCSD(T) on a cluster": -1.28, "HSE06-D3(BJ)": -1.18, "rev-vdW-DF2": -1.27, "RPBE": -1.12, "ωB97M-V on a cluster": -1.29}, {"member": "H₂O", "note": "Its own record lists a doubt.", "r²SCAN+rVV10": -0.97, "CCSD(T) on a cluster": -0.9, "HSE06-D3(BJ)": -0.81, "rev-vdW-DF2": -0.88, "RPBE": -0.61, "ωB97M-V on a cluster": -0.9}], "agreement": {"margin": 0.03, "all methods but CCSD(T) on a cluster and RPBE and ωB97M-V on a cluster": {"on_each_member's_sign": {"agree": 2, "disagree": 0}, "on_each_pair's_order": {"agree": 1, "disagree": 0}}, "all methods": {"on_each_member's_sign": {"agree": 2, "disagree": 0}, "on_each_pair's_order": {"agree": 1, "disagree": 0}}, "HSE06-D3(BJ) against r²SCAN+rVV10": {"on_each_member's_sign": {"agree": 2, "disagree": 0}, "on_each_pair's_order": {"agree": 1, "disagree": 0}, "mean_difference": 0.185, "mean_absolute_difference_as_percent_of_the_mean_size": 15.7, "mean_absolute_difference_in_changes_between_members_as_percent_of_their_mean_size": 11.9}, "rev-vdW-DF2 against r²SCAN+rVV10": {"on_each_member's_sign": {"agree": 2, "disagree": 0}, "on_each_pair's_order": {"agree": 1, "disagree": 0}, "mean_difference": 0.105, "mean_absolute_difference_as_percent_of_the_mean_size": 8.9, "mean_absolute_difference_in_changes_between_members_as_percent_of_their_mean_size": 7.1}, "CCSD(T) on a cluster against r²SCAN+rVV10": {"on_each_member's_sign": {"agree": 2, "disagree": 0}, "on_each_pair's_order": {"agree": 1, "disagree": 0}, "mean_difference": 0.09, "mean_absolute_difference_as_percent_of_the_mean_size": 7.6, "mean_absolute_difference_in_changes_between_members_as_percent_of_their_mean_size": 9.5}, "RPBE against r²SCAN+rVV10": {"on_each_member's_sign": {"agree": 2, "disagree": 0}, "on_each_pair's_order": {"agree": 1, "disagree": 0}, "mean_difference": 0.315, "mean_absolute_difference_as_percent_of_the_mean_size": 26.7, "mean_absolute_difference_in_changes_between_members_as_percent_of_their_mean_size": 21.4}, "ωB97M-V on a cluster against r²SCAN+rVV10": {"on_each_member's_sign": {"agree": 2, "disagree": 0}, "on_each_pair's_order": {"agree": 1, "disagree": 0}, "mean_difference": 0.085, "mean_absolute_difference_as_percent_of_the_mean_size": 7.2, "mean_absolute_difference_in_changes_between_members_as_percent_of_their_mean_size": 7.1}}}]}